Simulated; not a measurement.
{"formula": "AgBiTe2", "space_group": "Pnma", "property": "refractive index and optical absorption", "method": {"name": "r²SCAN+rVV10 by independent particles, moved to HSE06's gap, without excitons, local fields, phonons or spin–orbit coupling", "program": "dft", "known_error": "In our test on PbTe, whose gap spin–orbit coupling nearly closes, this method falsely made it a solar cell of 28% efficiency."}, "notes": ["If p, d or f levels of Bi and Te form a band edge, spin–orbit coupling mixes them, which can brighten a weak or forbidden transition, though not one that parity forbids, and can shrink the spread between polarisations.", "The onsets share the error of HSE06's gap. In our tests on 56 compounds of Tl, Pb or Bi, HSE06 without spin–orbit coupling missed the measured gap by 0.5 eV on average, and was usually too wide.", "Coordinates of k are in the reciprocal axes of the conventional cell.", "The remaining notes are on the crystal's structure and ground state.", "The ground state's band edges weren't searched for again with spin–orbit coupling, so its gap with that may be too wide. The ground state's two gaps alone don't show whether spin–orbit coupling has inverted the bands.", "r²SCAN+rVV10 puts Cu's and Ag's filled d levels too high, so such a compound's gap is typically 0.6 to 1.1 eV too narrow, and can close.", "With spin–orbit coupling a gap in r²SCAN+rVV10 is usually too narrow, unless the bands are inverted, so it needn't be nearer the real one than the gap without."], "caution": "Some of these results are doubtful; see the notes after them.", "structure": {"cell": {"a": 7.463, "b": 4.492, "c": 15.37}, "sites": [["Ag", "4c", 0.253, 0.25, 0.2072], ["Bi", "4c", 0.25, 0.25, 0.9827], ["Te", "4c", 0.0943, 0.25, 0.6149], ["Te", "4c", 0.4098, 0.25, 0.3678]], "relaxed_in": "r²SCAN+rVV10", "starting_structure": "a calculated one from the Alexandria database"}, "values": {"refractive_index_at_long_wavelengths": 4.07, "electronic_permittivity": 16.6, "refractive_index_at_589_nm": 5.49, "refractive_index_at_589_nm_by_polarisation": {"along a": 5.28, "along b": 5.51, "along c": 5.68}, "birefringence_at_long_wavelengths": 0.245, "birefringence_at_589_nm": 0.402, "abbe_number": null, "onset_of_direct_absorption_at_1_per_μm_eV": 1.44, "onset_above_band_gap_eV": 0.39, "onset_of_direct_absorption_at_10_per_μm_eV": 1.66, "direct_absorption_at_589_nm_per_μm": 37, "efficiency_of_an_ideal_solar_cell_0.5_μm_thick_by_direct_absorption_percent": 22.1}, "ground_state": {"method": "r²SCAN+rVV10", "program": "dft", "energy_above_hull_meV_per_atom": 62, "magnetic_order": "none"}, "notes_on_the_results": {"notes": ["Spin–orbit coupling takes much of HSE06's gap, so this spectrum, which lacks it, may be far from the real one.", "Every transition is moved up by 0.30 eV, which makes the least direct gap 1.28 eV, as in HSE06. The band gap in HSE06 is 1.04 eV, and without phonons nothing is absorbed between the two.", "The transition across r²SCAN+rVV10's least direct gap, at a point near k = (0.19, 0, 0), is weak: its Kane energy 2|p|²/m is 0.19 eV, as a mean over polarisations (0.58 along a, 0.00 along b and 0.00 along c). The first transition at that point whose mean Kane energy is 1 eV or more lies 0.38 eV higher.", "Some polarisation reaches 1 per μm at 1.43 eV, and at 1.51 eV all of them do, a spread of 0.08 eV. By axis, it is first reached at 1.45 eV along a, 1.43 eV along b and 1.51 eV along c.", "Up to 8 eV, the mean ε₂, smoothed by 0.1 eV, has peaks of 32 at 2.7 eV and 5.5 at 6.8 eV.", "Light of 589 nm lies above the direct gap, so the index there is the real part of a complex one, which we haven't tested and which can change fast with the wavelength. The mean index doesn't rise from 656 nm to 486, where it is 5.63 and 5.10, so it has no Abbe number.", "Sunlight (AM1.5G) offers 46.0 mA/cm² above the band gap of 1.04 eV, of which a film 500 nm thick on a mirror, with no reflection at its front, absorbs 32.3 by direct transitions. With only the radiative loss of a perfect absorber with that gap, a film's efficiency would be 22.1%.", "Spin–orbit coupling, which is left out, narrows the least direct gap by 0.67 eV, and may move the onsets by as much. A solar cell's efficiency could be far from this one.", "Spin–orbit coupling may invert these bands, which would make this spectrum's edge false.", "The remaining notes are on the crystal's structure and ground state.", "The crystal's relaxation moved far from the starting structure.", "Another structure of this formula, one from the Materials Project in space group R-3m, lies 49 meV per atom below the crystal."]}, "run_times": {"this_property": ["HSE06 single point with band energies (16 atoms, 30 k-points, bands at 9 k-points): 44 s on 32 vCPUs (Intel Xeon).", "HSE06 single point (16 atoms, 30 k-points): 38 s on 32 vCPUs (Intel Xeon).", "r²SCAN+rVV10 single point with independent-particle optics (16 atoms, 64 k-points, 221 bands, k·p interpolation between the k-points): 4.2 min on 4 vCPUs (Intel Xeon).", "r²SCAN+rVV10 single point with independent-particle optics (16 atoms, 64 k-points, 1 k-point for the optics, 27 empty bands): 80 s on 4 vCPUs (Intel Xeon).", "Together these used 66 vCPU-minutes."]}}